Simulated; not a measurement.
{"material": "amorphous B₄₅N₄₅H₁₀ at 2.559 g/cm³", "nominal_atomic_percent": {"B": 45.0, "H": 10.0, "N": 45.0}, "how_its_cells_were_made": "Learned potentials (NEPs) cooled 6 melts of about 108 atoms (starting temperature 4000 K) at 8.8 to 35 K/ps, at the stated density. Of several coolings of each, the amorphous one of lowest energy was annealed by the learned potential PET-MAD. The amorphous ones were 4 from NEP89. VASP, in r²SCAN+rVV10 without spin, then relaxed each glass's atoms at 0 K. Springs hindered gas molecules from forming while it was hot. The density is an input. So fast a quench leaves far more dangling bonds than a real film has, and the composition may really crystallise or unmix.", "cell": "Number 4 of 4. One cell's values scatter about the glass's.", "atoms_in_the_cell": {"B": 48, "H": 11, "N": 49}, "structure": {"method": "A learned potential's quench, last relaxed in r²SCAN+rVV10 by our DFT code.", "cubic_cell_side_angstrom": 9.241, "positions_angstrom": {"B": [[6.01, 6.73, 1.96], [6.47, 5.27, 3.07], [0.52, 8.42, 1.35], [2.39, 0.9, 5.02], [5.65, 0.73, 7.8], [6.32, 8.57, 0.24], [9.13, 1.43, 0.41], [8.2, 3.45, 2.06], [4.89, 6.03, 3.59], [2.76, 8.94, 1.33], [8.1, 4.46, 6.36], [4.48, 1.86, 6.05], [1.17, 3.38, 5.58], [2.43, 2.24, 0.71], [3.54, 4.21, 6.29], [2.44, 6.88, 0.36], [4.22, 5.83, 0.53], [8.05, 8.75, 5.04], [2.25, 7.55, 5.23], [1.54, 2.72, 3.11], [5.84, 3.83, 5.08], [3.5, 6.47, 7.23], [1.73, 1.54, 7.55], [3.86, 4.13, 2.17], [8.18, 7.68, 2.92], [8.8, 0.1, 7.3], [5.8, 7.76, 8.0], [6.1, 3.12, 7.62], [3.61, 8.88, 6.75], [9.09, 5.44, 8.48], [3.37, 2.97, 4.16], [6.83, 6.35, 8.92], [8.78, 6.97, 6.68], [2.31, 5.23, 3.94], [1.24, 8.76, 8.3], [3.28, 6.52, 1.93], [3.69, 1.45, 2.71], [5.83, 4.31, 0.82], [5.74, 0.32, 2.31], [8.57, 0.91, 2.8], [5.98, 2.78, 2.89], [0.74, 3.94, 1.03], [6.34, 1.89, 0.51], [1.78, 3.84, 8.11], [8.04, 2.87, 4.42], [8.53, 6.07, 1.62], [4.11, 8.37, 3.33], [5.7, 5.41, 6.84]], "H": [[1.22, 8.73, 3.92], [1.97, 6.18, 1.31], [3.06, 0.42, 8.55], [5.22, 7.65, 4.93], [7.59, 1.35, 6.02], [1.69, 5.18, 6.54], [8.18, 3.22, 9.19], [7.62, 6.67, 4.96], [0.8, 6.06, 4.99], [0.36, 4.85, 2.95], [0.51, 1.45, 5.86]], "N": [[6.62, 2.8, 4.33], [4.26, 5.32, 6.7], [4.66, 0.44, 3.21], [6.26, 6.49, 7.55], [0.32, 0.94, 8.3], [6.52, 4.18, 6.55], [4.97, 8.77, 7.45], [3.08, 7.52, 6.37], [0.15, 8.05, 7.47], [5.81, 5.15, 4.36], [8.06, 9.0, 3.6], [3.18, 7.96, 2.29], [2.02, 4.22, 6.65], [3.42, 5.39, 2.97], [4.21, 3.22, 5.42], [1.68, 8.22, 0.42], [8.18, 6.04, 0.14], [4.3, 4.35, 0.87], [1.9, 3.81, 4.18], [6.05, 8.28, 1.6], [8.81, 2.37, 3.21], [8.72, 2.82, 0.71], [6.48, 0.7, 8.97], [9.22, 0.53, 1.52], [0.03, 7.36, 2.08], [2.54, 1.71, 3.72], [1.8, 3.12, 1.69], [3.1, 1.07, 1.29], [4.31, 2.95, 2.93], [8.15, 7.37, 5.46], [8.81, 5.57, 7.04], [7.39, 6.41, 2.64], [9.15, 4.72, 2.06], [3.7, 0.76, 5.75], [2.48, 0.22, 7.74], [8.08, 0.47, 6.12], [8.82, 3.59, 5.48], [4.66, 7.37, 4.14], [0.95, 4.62, 8.95], [6.67, 4.0, 2.18], [1.76, 8.8, 4.77], [6.27, 1.64, 1.93], [1.42, 1.88, 6.02], [5.48, 1.94, 7.08], [2.27, 2.57, 8.51], [5.82, 5.94, 0.65], [3.33, 6.41, 8.63], [1.73, 6.27, 4.64], [6.28, 3.22, 9.03]]}}, "density": {"method": "It's an input.", "g_per_cm3": 2.56}, "pressure": {"method": "The static pressure at that density, in r²SCAN+rVV10 by our DFT code.", "known_error": "It was within 1.5 GPa of VASP's in 19 films. It depends on the quench, and isn't a prediction of a deposited film's stress.", "gpa": 0.8}, "thermal_conductivity": {"method": "Calculated by the harmonic theory of Allen and Feldman, in r²SCAN+rVV10 without spin, by our plane-wave PAW DFT code. That relaxed the cell's atoms again at its volume, to 0.003 eV/Å, and found its force constants by perturbation theory, at 500 eV and the k-point (¼, ¼, ¼). They were interpolated to 4×4×4 wavevectors, with the long-ranged forces of the Born charges. A mode's diffusivity sums its couplings to the others by the heat flux, and we gave that sum's delta function a Gaussian's standard deviation of 2.4 meV, which is four spacings of the lower half of the modes. The modes have Bose–Einstein statistics, and the structure is frozen at every temperature. Anharmonicity, the long free paths of sound waves, any electrons' heat and a film's interfaces are left out.", "known_error": "It failed its check, and can read far too low. For 17 films of silicon nitride, silicon and carbon at room temperature, it gave a median 0.7 of the measured value, and 0.4 to 1.0 for eight in ten. It told them apart no better than one constant does. Hydrogenated silicon came out at a third of the measured value, and a bulk diamond-like carbon at under a tenth. Three carbon films read 0.8 to 1.5 at room temperature, and 0.4 to 0.9 at 100 K.", "cautions": ["Some of these results are doubtful; see the notes after them."], "at_300_k_w_per_m_k": 1.62, "along_x_y_and_z_at_300_k_w_per_m_k": [1.1, 2.03, 1.71], "by_temperature_w_per_m_k": {"100 K": 0.404, "150 K": 0.732, "200 K": 1.06, "250 K": 1.36, "300 K": 1.62, "400 K": 2.0, "500 K": 2.27, "600 K": 2.44}, "notes_on_the_results": {"cautions": ["In this cell, halving or doubling the Gaussian changes the value at 100 K by 24%."]}}, "dielectric_response": {"method": "Perturbation theory in r²SCAN+rVV10 by our DFT code, on a shifted 2×2×2 mesh, with the ions' part from the harmonic modes at Γ. One soft mode can dominate that part in a cell.", "known_error": "These weren't checked against measurements, and defect levels in a quenched cell's gap can inflate them. In 16 cells the electronic constant was a median 7% above that of a method in VASP, and the static one 11%.", "electronic_dielectric_constant": 4.47, "static_dielectric_constant": 7.94, "mean_born_charges_e": {"B": 2.04, "H": 0.32, "N": -2.07}}, "notes_on_the_results": {"remarks": ["2 of the 6 melts ended with crystallites or stacked layers, and are left out."]}, "run_times": ["r²SCAN+rVV10 relaxation, perturbation theory with a field and Allen–Feldman sums in our DFT code (108 atoms): 484 s on 16 vCPUs (AMD EPYC)."]}